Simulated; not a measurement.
{"formula": "PbU4O12", "space_group": "C2/m", "property": "relaxed structure and formation energy", "method": {"name": "r²SCAN+U (U = 1 eV on uranium)", "program": "dft", "known_error": "On oxides and halides of Ce and uranium in our tests, it missed measured formation enthalpies by 0.04 eV per atom on average."}, "notes": ["A learned potential took the relaxation's first steps, and DFT finished it. No distortion of lower symmetry was looked for, except any that an order of spins or orbitals brings, so the crystal may be unstable against one.", "The values with spin–orbit coupling rest on a further run, with no atom moved and the spins started along c. All the others leave it out. Without spin–orbit coupling, the formation energy of a compound of Pb or Bi is probably too low.", "The hull is built from a list of measured and predicted phases of these elements, in the same method. Most of those were relaxed by a learned potential and then loosely by DFT, which in a few left the potential's cell as it was.", "The energies of the metals with a U, and of O₂, F₂ and Cl₂, each have a shift that is fitted to measured formation enthalpies.", "A label such as U1 counts that element's sites, in the structure's order.", "The formation energy is relative to fcc Pb, uranium's fitted energy and O₂'s fitted energy.", "The moments on uranium are the spins alone, without the orbital moment, which opposes the spin and is usually as large or larger. The real moments on uranium, and their order, may be quite different, or they may vanish.", "Uranium has no stable isotope, so this crystal is radioactive.", "The formation energy isn't corrected for spin–orbit coupling.", "In our tests on UO₂, CeO₂ and CeF₃, the gap in r²SCAN+U was about 1 to 3 eV too narrow (against the measured gaps in Chen and Kaltsoyannis, J. Phys. Chem. C 126, 11426, 2022; Lukens et al., Chemical Science, 2023; and Itoh et al., Journal of Luminescence, 2009).", "With spin–orbit coupling a gap in r²SCAN+U is usually too narrow, so it needn't be nearer the real one than the gap without.", "r²SCAN+U can choose the wrong magnetic order, or give one to a crystal that really has none.", "With a U, an order of the f orbitals can distort a crystal far more than it really does."], "caution": "Some of these results are doubtful; see the notes after them.", "structure": {"cell": {"a": 11.803, "b": 8.411, "c": 8.311, "beta": 134.55}, "sites": [["Pb", "2a", 0, 0, 0], ["U", "4e", 0.25, 0.25, 0], ["U", "4f", 0.25, 0.25, 0.5], ["O", "4i", 0.2413, 0, 0.4498], ["O", "4i", 0.2451, 0, 0.0367], ["O", "8j", 0.0037, 0.2431, 0.7949], ["O", "8j", 0.2231, 0.2227, 0.7063]], "relaxed_in": "r²SCAN+U (U = 1 eV on uranium)", "before_relaxation": {"source": "a calculated one from the Alexandria database", "space_group": "I4/mmm", "cell": {"a": 8.457, "c": 8.358}, "sites": [["Pb", "2a", 0, 0, 0], ["U", "8f", 0.25, 0.25, 0.25], ["O", "8h", 0.268, 0.268, 0], ["O", "16n", 0, 0.2426, 0.2181]]}}, "values": {"formation_energy_eV_per_atom": -3.066, "energy_above_hull_meV_per_atom": 47, "band_gap_eV": 1.56, "gap_is_direct": true, "least_direct_gap_eV": 1.56, "density_g_per_cm3": 7.63, "volume_Å3_per_atom": 17.29, "magnetic_order": "antiferromagnetic", "kind_of_order_is_decided_in_this_method": true, "net_moment_μB_per_formula_unit": 0.0, "band_gap_with_spin_orbit_eV": 1.18, "dimensions_of_bonding": 3, "is_polar": false, "nearest_neighbours_Å": {"U–O": 1.96, "Pb–O": 2.67}, "neighbours": {"Pb": "8 O (2 at 2.67, 4 at 2.68 and 2 at 2.69 Å) [PbO₈ cube]", "U1": "6 O (2 at 2.10, 2 at 2.13 and 2 at 2.24 Å) [UO₆ octahedron, angles 86 to 94°]", "U2": "6 O (2 at 1.96, 2 at 2.13 and 2 at 2.16 Å) [UO₆ octahedron, uneven bonds, angles 85 to 95°]", "O1, O2 and O3": "2 U at 2.10 to 2.16 Å (161° apart) and 1 Pb at 2.67 to 2.69 Å", "O4": "2 U at 1.96 and 2.24 Å (162° apart)"}, "shortest_distances_of_other_pairs_Å": {"Pb–U": 3.62}, "lowest_mixture_of_other_formulas": [{"formula": "U3O8", "space_group": "Cmcm", "share_of_atoms": 0.647, "formation_energy_eV_per_atom": -3.374}, {"formula": "PbUO4", "space_group": "Pbcm", "share_of_atoms": 0.353, "formation_energy_eV_per_atom": -2.637, "structure_is_from": "the Materials Project"}], "energy_above_that_mixture_meV_per_atom": 47}, "notes_on_the_results": {"notes": ["The crystal's relaxation began in space group I4/mmm with 17 atoms in the primitive cell, and didn't keep that symmetry.", "Through its 8 O, Pb shares edges with 8 U. Through its 6 O, each U shares edges with 2 Pb, and corners with 6 U (U–O–U 161 to 162°).", "No other structure of this formula was found to lie lower.", "Occupations of the f shells' natural orbitals, out of 1 for each spin, with U = 1 eV on uranium: U1, majority 0.99, 0.26, 0.24, 0.17, 0.09, 0.08, 0.06 and minority 0.20, 0.17, 0.13, 0.09, 0.07, 0.06, 0.00; U2, majority 0.38, 0.25, 0.23, 0.15, 0.14, 0.11, 0.00 and minority 0.36, 0.25, 0.24, 0.15, 0.14, 0.11, 0.00. These 5f orbitals are found without spin–orbit coupling, which would mix them, so the real states are combinations of them.", "The electrons with a U may settle in several states, and this is the lowest that a search found in this cell. The orbitals with a U have less symmetry than the starting structure, and the atoms were free to follow.", "The band gap is direct, at the zone-boundary point k = (1, 0, −0.5). Here k is in the reciprocal axes of the conventional cell."]}, "run_times": {"relaxation_and_ground_state": ["The learned potential PET-OMat, first guess at the structure, which DFT may not use (17 atoms): 7 s on 4 vCPUs (Intel Xeon).", "r²SCAN+U single point, 9 runs (17 atoms): from 47 s (32 k-points, light settings) to 80 s (32 k-points, spin-polarised) on 4 vCPUs (Intel Xeon), summing to 9.6 min.", "r²SCAN+U single point, 9 runs (spin-polarised): from 23 s (17 atoms, 32 k-points, light settings) to 2.0 min (17 atoms, 5×5×5 k-mesh) on 16 vCPUs, summing to 7.4 min.", "r²SCAN+U search for the lowest filling of the orbitals, 3 runs (17 atoms, 2×2×2 k-mesh, spin-polarised, light settings): 39 s to 4.4 min each on 4 vCPUs (Intel Xeon), summing to 8.8 min.", "r²SCAN+U relaxation, 2 runs (17 atoms, spin-polarised): 82 s (32 k-points, 3 steps) and 4.8 min (4×4×4 k-mesh, 15 steps) on 16 vCPUs (Intel Xeon).", "r²SCAN+U single point with band energies, 3 runs (17 atoms, spin-polarised): from 18 s (3×3×3 k-mesh, bands at 14 k-points) to 2.1 min (5×5×5 k-mesh, bands at 133 k-points) on 16 vCPUs, summing to 3.5 min.", "r²SCAN+U+SOC single point with band energies, 2 runs (17 atoms, 3×3×3 k-mesh): 2.4 min (bands at 14 k-points) and 15 min (with a search for the band edges over many further k-points) on 16 vCPUs (Intel Xeon).", "Together these used 10 vCPU-hours."]}}